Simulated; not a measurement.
{"formula": "Tl2CeU2Se6", "space_group": "C2/m", "property": "orbital make-up of the electronic states", "method": {"name": "r²SCAN+rVV10, with Löwdin's projections of the states", "program": "our DFT code", "known_error": "In our tests on 61 crystals, our DFT code and VASP agreed within 0.05 eV on a centre and 1 point on a share nine times in ten, but another choice of orbitals often changes a share by 10 to 60% of itself, and typically moves a centre by 0.1 eV, or by 0.3 for an early metal's d and 0.7 for a metal's p."}, "notes": ["Our DFT code projects the states on free atoms' orbitals, made orthogonal by Löwdin's method, and our own script averages over energy, so counts and shares are approximate.", "A shell's centre is the mean energy of the middle 80% of its filled states, over all its element's atoms, and its marks are the means around their 10% and 90% points. Its count includes its share of the bonds, so a formally empty shell has one too.", "In reality the 5f states of U are much changed by spin–orbit coupling and by correlation, which are left out, so their figures are only a rough guide.", "Densities of states are of both spins, and are converged to about 5%, except beside narrow peaks and in dips. Those at the Fermi level are averaged over about 0.1 eV, so beside a steep edge they take in its tail.", "The rest of the states lies in shells that aren't named, such as most elements' outer s, or in no orbital, as between the atoms. Most metals' empty p shells aren't projected on, so their neighbours' counts and shares take in part of that weight.", "The d shells of Ce and U are wide enough to take in part of the neighbours' states, so their weight in the filled states and at the Fermi level can be too high.", "These states are calculated without spin–orbit coupling, which would split Ce 4f, Se 4p and Tl 6p.", "The remaining notes are on the crystal's structure and ground state.", "r²SCAN leaves the 4f electron of trivalent Ce at the Fermi level, which can make an insulator a metal. A partly filled 4f shell has several states in r²SCAN, and a calculation can end in one that is up to 0.1 eV per atom above the lowest.", "A partly filled 5f shell has several states in r²SCAN, and a calculation can end in one that is up to 0.1 eV per atom above the lowest, with another gap and another ranking of the magnetic orders.", "The ground state's moments on uranium are the spins alone, without the orbital moments that spin–orbit coupling brings. The real moments on uranium, and their order, may be quite different, or they may vanish.", "r²SCAN puts the filled 5f levels of uranium too high and the empty ones too low, which can close a gap, and then makes its magnetic order unreliable.", "r²SCAN+rVV10 can give a metal moments that are too large, or that the real one lacks, and can choose the wrong order."], "caution": "The crystal's structure or ground state is in some doubt; see the notes after the results.", "values": {"filled_shells": {"Tl 6s": {"electrons_per_atom": 1.9, "centre_eV": -5.3, "lower_mark_eV": -6.5, "upper_mark_eV": -1.9}, "Tl 6p": {"electrons_per_atom": 0.9, "centre_eV": null, "lower_mark_eV": null, "upper_mark_eV": -2.5}, "Ce 5d": {"electrons_per_atom": 1.7, "centre_eV": null, "lower_mark_eV": null, "upper_mark_eV": -2.1}, "Ce 4f": {"electrons_per_atom": 1.2, "centre_eV": -0.4, "lower_mark_eV": -2.3, "upper_mark_eV": -0.2}, "U 6d": {"electrons_per_atom": 2.2, "centre_eV": null, "lower_mark_eV": null, "upper_mark_eV": -2.4}, "U 5f": {"electrons_per_atom": 3.0, "centre_eV": -0.76, "lower_mark_eV": -2.6, "upper_mark_eV": -0.2}, "Se 4p": {"electrons_per_atom": 4.5, "centre_eV": -3.03, "lower_mark_eV": -4.4, "upper_mark_eV": -2.1}}, "states_at_the_fermi_level_per_eV_per_atom": 0.17, "mean_states_per_eV_per_atom_in_ranges_from_the_fermi_level": {"−1.5 to 0 eV": 0.37, "−0.3 to 0 eV": 0.52, "0 to 0.3 eV": 0.27, "0 to 1.5 eV": 0.83}, "shares_at_the_fermi_level_percent": {"U 5f": 70, "Ce 4f": 13, "Se 4p": 6, "U 6d": 4, "Ce 5d": 4, "Tl 6p": 1, "the rest": 2}, "states_at_the_fermi_level_per_eV_per_atom_of_its_element": {"Tl 6s": 0.001, "Tl 6p": 0.008, "Ce 5d": 0.074, "Ce 4f": 0.25, "U 6d": 0.041, "U 5f": 0.66, "Se 4p": 0.02}}, "structure": {"cell": {"a": 7.404, "b": 12.736, "c": 7.974, "beta": 107.64}, "sites": [["Tl", "4g", 0, 0.1646, 0], ["Ce", "2c", 0, 0, 0.5], ["U", "4h", 0, 0.3338, 0.5], ["Se", "4i", 0.2753, 0, 0.2939], ["Se", "8j", 0.2367, 0.1726, 0.7083]], "relaxed_in": "r²SCAN+rVV10", "starting_structure": "a calculated one from the Alexandria database"}, "ground_state": {"method": "r²SCAN+rVV10", "program": "our DFT code", "energy_above_hull_meV_per_atom": 40, "magnetic_order": "ferromagnetic", "kind_of_order_is_decided_in_this_method": false}, "notes_on_the_results": {"notes": ["Part of Tl 6p lies far down, among the s bands, which pull its lower mark down to −13.0 eV, and can pull its centre too, which comes out at −4.73 eV, so neither is given as a value.", "Part of Ce 5d lies far down, among the s bands, which pull its lower mark down to −11.7 eV, and can pull its centre too, which comes out at −3.94 eV, so neither is given as a value.", "Part of U 6d lies far down, among the s bands, which pull its lower mark down to −13.1 eV, and can pull its centre too, which comes out at −4.51 eV, so neither is given as a value.", "Energies are from the Fermi level, and states are counted down to −12 eV, or −17 for Tl 6s, Tl 6p, Ce 5d, U 6d and Se 4p. A shell may have gaps between its marks, so its centre is a mean and needn't be a level. Weight in a distant band can pull a mark far out, and the centre too.", "Within 1.5 eV of the Fermi level the density of states, per eV and atom and averaged over about 0.1 eV, is highest (2.35) at the upper end of that range. Unaveraged, it is under 0.002, as in a gap or a very light band, from about −1.27 to −0.68 eV.", "The remaining notes are on the crystal's structure and ground state.", "The magnetic order is undecided, since an order that lay near or below parallel spins in rougher runs has no final run on this structure.", "The ground state's bands, in r²SCAN+rVV10, touch or overlap only slightly, and that functional can close a real gap."]}, "run_times": {"this_property": ["Our DFT code, r²SCAN+rVV10 single point with density of states, with its SCF unconverged (22 atoms, 80 k-points, 480-point k-mesh for the density of states, spin-polarised): 27 min on 16 vCPUs (Intel Xeon).", "Our DFT code, r²SCAN+rVV10 single point with density of states (22 atoms, 80 k-points, 480-point k-mesh for the density of states, spin-polarised): 41 min on 32 vCPUs (Intel Xeon).", "Together these used 29 vCPU-hours."]}}